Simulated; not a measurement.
{"formula": "Na3Sr3Sb2P", "space_group": "P-62m", "property": "relaxed structure and formation energy", "method": {"name": "r²SCAN+rVV10", "program": "dft"}, "notes": ["A learned potential took the relaxation's first steps, and DFT finished it. No distortion of lower symmetry was looked for, except any that an order of spins or orbitals brings, so the crystal may be unstable against one.", "The values with spin–orbit coupling rest on a further run, with no atom moved. All the others leave it out.", "The hull is built from a list of measured and predicted phases of these elements, in the same method. Most of those were relaxed by a learned potential and then loosely by DFT, which in a few left the potential's cell as it was.", "Our list of phases has no other structure of this formula, so none was compared.", "The gap in r²SCAN+rVV10 is typically 20 to 30% too narrow, by our tests."], "values": {"formation_energy_eV_per_atom": -1.002, "energy_above_hull_meV_per_atom": 17, "cohesive_energy_eV_per_atom": 3.04, "band_gap_eV": 1.56, "gap_is_direct": true, "least_direct_gap_eV": 1.56, "density_g_per_cm3": 3.79, "volume_Å3_per_atom": 29.49, "magnetic_order": "none", "formation_energy_with_spin_orbit_eV_per_atom": -1.002, "band_gap_with_spin_orbit_eV": 1.49, "least_direct_gap_with_spin_orbit_eV": 1.49, "dimensions_of_bonding": 3, "is_polar": false, "nearest_neighbours_Å": {"Na–P": 3.01, "Na–Sb": 3.17, "Sr–P": 3.19}, "neighbours": {"Na": "2 P at 3.01 Å and 2 Sb at 3.17 Å", "Sr": "1 P at 3.19 Å and 4 Sb at 3.42 Å", "Sb": "3 Na at 3.17 Å and 6 Sr at 3.42 Å", "P": "6 Na at 3.01 Å and 3 Sr at 3.19 Å"}, "shortest_distances_of_other_pairs_Å": {"Na–Na": 3.22, "Na–Sr": 3.65}, "lowest_mixture_of_other_formulas": [{"formula": "NaSrSb", "space_group": "P-62m", "share_of_atoms": 0.667, "formation_energy_eV_per_atom": -1.029, "structure_is_by_analogy": true}, {"formula": "NaSrP", "space_group": "P-62m", "share_of_atoms": 0.333, "formation_energy_eV_per_atom": -0.997, "structure_is_from": "the Materials Project"}], "energy_above_that_mixture_meV_per_atom": 17}, "structure": {"cell": {"a": 8.049, "c": 4.729}, "sites": [["Na", "3f", 0.2313, 0, 0], ["Sr", "3g", 0.6032, 0, 0.5], ["Sb", "2c", "1/3", "2/3", 0], ["P", "1b", 0, 0, 0.5]], "relaxed_in": "r²SCAN+rVV10", "before_relaxation": {"source": "a calculated one from the Open Quantum Materials Database", "space_group": "P-62m", "cell": {"a": 8.111, "c": 4.738}, "sites": [["Na", "3f", 0.2318, 0, 0], ["Sr", "3g", 0.6053, 0, 0.5], ["Sb", "2c", "1/3", "2/3", 0], ["P", "1b", 0, 0, 0.5]]}}, "notes_on_the_results": {"notes": ["The formation energy is relative to bcc Na, fcc Sr (ferromagnetic in r²SCAN+rVV10, unlike the real metal; the moments lower that metal by about 8 meV per Sr atom), rhombohedral Sb and black P (measured enthalpies usually start from red P or else from white P, which lies higher).", "No moments survive from a start with parallel spins.", "The band gap is direct, at Γ."], "on_the_method": {"known_error": "On compounds with a large volume per atom in our tests, it missed measured formation enthalpies by 0.06 eV per atom and volumes by 1.7% on average. Its competing phases and elements may have used any of our builds. Put on one zero, their energies agreed within 0.13 meV per atom in nine of ten, but about one magnetic run in fifty ended in another state."}}, "run_times": {"relaxation_and_ground_state": ["The learned potential PET-MAD, first guess at the structure, which DFT may not use (9 atoms): 10 s on 4 vCPUs (Intel Xeon).", "r²SCAN+rVV10 single point, 3 runs (9 atoms): from 8 s (45 k-points) to 15 s (200 k-points) on 4 vCPUs (Intel Xeon), summing to 38 s.", "r²SCAN+rVV10 relaxation (9 atoms, 45 k-points, 5 steps): 8 s on 4 vCPUs (AMD EPYC).", "r²SCAN+rVV10 single point with band energies, 2 runs (9 atoms, 45 k-points): 14 s (bands at 3 k-points) and 20 s (bands at 49 k-points) on 4 vCPUs.", "r²SCAN+rVV10+SOC single point with band energies (9 atoms, 45 k-points, bands at 8 k-points): 16 s on 16 vCPUs (Intel Xeon).", "Together these used 10 vCPU-minutes."]}}